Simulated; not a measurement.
{"formula": "UFe6Ga6", "space_group": "Immm", "property": "relaxed structure and formation energy", "method": {"name": "r²SCAN", "program": "dft", "known_error": "On compounds of Pa to Cm in our tests, with or without rVV10, it missed over 50 measured formation enthalpies by 0.07 to 0.08 eV per atom and 147 volumes by 2.2% on average."}, "notes": ["A learned potential took the relaxation's first steps, and DFT finished it. No distortion of lower symmetry was looked for, except any that an order of spins or orbitals brings, so the crystal may be unstable against one.", "The values with spin–orbit coupling rest on a further run, with no atom moved and the spins started along c. All the others leave it out. With Pa to Cm we haven't tested the coupling's effect on the formation energy, which can differ much between functionals.", "The hull is built from a list of measured and predicted phases of these elements, in the same method. Most of those were relaxed by a learned potential and then loosely by DFT, which in a few left the potential's cell as it was.", "In our tests the cohesive energies of 22 transition metals missed by 0.4 eV per atom on average, and a compound carries its elements' errors in proportion.", "In our tests the cohesive energies of Th to Cm missed by up to 1 eV per atom.", "The states at the Fermi level are averaged over about 0.1 eV.", "A label such as Fe1 counts that element's sites, in the structure's order.", "Our list of phases has no other structure of this formula, so none was compared.", "r²SCAN puts the magnetic metals Cr, Fe and Co too low in energy beside many of their compounds, so one that has been made can seem unstable, most of all where that element is among its competing phases. In our tests, the formation energies of CoSb, Co₂P, Zr₂Co, HfCo₂, FeGe, FeSi and Cr₃Si lay about 0.1 to 0.2 eV per atom above measured ones, but those of Pt's alloys with Cr or Fe (CrPt₃, FePt, FePt₃ and Fe₃Pt) lay about as far below.", "A partly filled 5f shell has several states in r²SCAN, and a calculation can end in one that is up to 0.1 eV per atom above the lowest, with another gap and another ranking of the magnetic orders. In our tests, r²SCAN's volumes for metals with moments on uranium ran from 4% too small to 7% too large.", "The moments on uranium are the spins alone, without the orbital moment, which opposes the spin and is usually as large or larger. The real moments on uranium, and their order, may be quite different, and in many such metals they vanish.", "Uranium has no stable isotope, so this crystal is radioactive.", "DFT can miss strong correlation in the 5f bands of uranium, so the real states at the Fermi level may be quite different.", "r²SCAN can give a metal moments that are too large, or that the real one lacks, and can choose the wrong order."], "values": {"formation_energy_eV_per_atom": -0.198, "energy_above_hull_meV_per_atom": 23, "cohesive_energy_eV_per_atom": 4.08, "band_gap_eV": 0.0, "states_at_fermi_level_per_eV_per_atom": 0.62, "unenhanced_sommerfeld_coefficient_mJ_per_K2_per_mol_of_atoms": 1.47, "density_g_per_cm3": 8.84, "volume_Å3_per_atom": 14.33, "magnetic_order": "ferrimagnetic", "kind_of_order_is_decided_in_this_method": true, "net_moment_μB_per_formula_unit": 11.51, "formation_energy_with_spin_orbit_eV_per_atom": -0.203, "band_gap_with_spin_orbit_eV": 0.0, "states_at_fermi_level_with_spin_orbit_per_eV_per_atom": 0.64, "dimensions_of_bonding": 3, "is_polar": false, "nearest_neighbours_Å": {"Fe–Fe": 2.49, "Fe–Ga": 2.52, "Ga–Ga": 2.61, "U–Ga": 2.92}, "neighbours": {"U": "8 Ga (2 at 2.92, 4 at 3.04 and 2 at 3.06 Å) and 12 Fe (4 at 3.18 and 8 at 3.30 Å)", "Fe1": "4 Fe at 2.52 Å, 6 Ga (2 at 2.64, 2 at 2.65 and 2 at 2.66 Å) and 2 U at 3.18 Å [distorted icosahedron]", "Fe2": "4 Fe (2 at 2.49 and 2 at 2.52 Å), 6 Ga (2 at 2.52 and 4 at 2.63 Å) and 2 U at 3.30 Å [icosahedron]", "Ga1": "6 Fe (4 at 2.63 and 2 at 2.66 Å), 7 Ga (1 at 2.73, 2 at 2.96 and 4 at 3.13 Å) and 1 U at 2.92 Å", "Ga2": "7 Ga (1 at 2.61, 2 at 2.82 and 4 at 3.13 Å), 6 Fe (4 at 2.63 and 2 at 2.65 Å) and 1 U at 3.06 Å", "Ga3": "6 Fe (4 at 2.52 and 2 at 2.64 Å), 4 Ga (2 at 2.82 and 2 at 2.96 Å) and 2 U at 3.04 Å"}, "lowest_mixture_of_other_formulas": [{"formula": "Fe3Ga", "space_group": "Pm-3m", "share_of_atoms": 0.554, "formation_energy_eV_per_atom": -0.126, "structure_is_from": "the Materials Project"}, {"formula": "U2FeGa8", "space_group": "P4/mmm", "share_of_atoms": 0.339, "formation_energy_eV_per_atom": -0.347, "structure_is_by_analogy": true}, {"formula": "UFeGa5", "space_group": "P4/mmm", "share_of_atoms": 0.108, "formation_energy_eV_per_atom": -0.311, "structure_is_from": "the Materials Project"}], "energy_above_that_mixture_meV_per_atom": 23}, "measured": ["The measured magnetic order of its Fe atoms is ferromagnetic, down to 5 K, by magnetisation and ac susceptibility, on a polycrystal (Gonçalves et al., Intermetallics, 2006).", "The measured net moment is 12.3 μB per formula unit, at 5 K, by magnetisation, on a single crystal (Gonçalves et al., Intermetallics, 2006).", "The measured Curie temperature of its Fe atoms is 530 K, by magnetisation, on a polycrystal (Gonçalves et al., Intermetallics, 2006).", "A real order can be non-collinear, or repeat over a longer distance than any of the few arrangements that are calculated.", "A measured moment includes the orbital part, which a calculation without spin–orbit coupling leaves out.", "Measured: net moment 0.946 μB/atom (at 5 K, by magnetisation, on a single crystal).", "Measured: saturation moment per atom 0.9462 μB (5 K, magnetization along the easy a axis)."], "structure": {"cell": {"a": 4.982, "b": 8.57, "c": 8.726}, "sites": [["U", "2a", 0, 0, 0], ["Fe", "4h", 0, 0.2686, 0.5], ["Fe", "8k", 0.25, 0.25, 0.25], ["Ga", "4g", 0, 0.3405, 0], ["Ga", "4i", 0, 0, 0.3505], ["Ga", "4j", 0.5, 0, 0.1995]], "relaxed_in": "r²SCAN", "before_relaxation": {"source": "a calculated one from the Materials Project", "space_group": "Immm", "cell": {"a": 4.98, "b": 8.568, "c": 8.727}, "sites": [["U", "2a", 0, 0, 0], ["Fe", "4h", 0, 0.2692, 0.5], ["Fe", "8k", 0.25, 0.25, 0.25], ["Ga", "4g", 0, 0.3407, 0], ["Ga", "4i", 0, 0, 0.3506], ["Ga", "4j", 0.5, 0, 0.1991]]}}, "notes_on_the_results": {"notes": ["The formation energy is relative to α-U, ferromagnetic bcc Fe and α-Ga.", "The relaxed crystal is itself among the listed phases, one from the Materials Project, and the Materials Project or the COD lists a sample in its space group."]}, "run_times": {"relaxation_and_ground_state": ["The learned potential PET-OMat, first guess at the structure, which DFT may not use (13 atoms): 8 s on 4 vCPUs (Intel Xeon).", "r²SCAN single point, 3 runs (13 atoms): from 28 s (256 k-points, light settings) to 35 s (45 k-points, spin-polarised) on 4 vCPUs (AMD EPYC), summing to 95 s.", "r²SCAN single point, 39 runs (spin-polarised): from 25 s (13 atoms, 256 k-points, light settings) to 3.7 min (26 atoms, 128 k-points, light settings) on 16 vCPUs (AMD EPYC), summing to 56 min.", "r²SCAN relaxation, 4 runs (spin-polarised): from 2.2 min (13 atoms, 256 k-points, 6 steps) to 4.8 min (26 atoms, 108 k-points, 6 steps) on 16 vCPUs (AMD EPYC), summing to 13 min.", "r²SCAN single point with band energies (13 atoms, 500 k-points, bands at 228 k-points, spin-polarised): 92 s on 16 vCPUs (AMD EPYC).", "r²SCAN single point with density of states (13 atoms, 144 k-points, 1,152-point k-mesh for the density of states, spin-polarised): 42 s on 16 vCPUs (AMD EPYC).", "r²SCAN+SOC single point with density of states (13 atoms, 144 k-points, 1,152-point k-mesh for the density of states): 7.2 min on 16 vCPUs (AMD EPYC).", "Together these used 21 vCPU-hours."]}}